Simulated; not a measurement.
{"formula": "Zr6CrSb2", "space_group": "P-62m", "property": "Bader charges", "method": {"name": "r²SCAN, with Bader's analysis of the density", "program": "our DFT code", "known_error": "In our tests on over 100 crystals, our DFT code's and VASP's mean charges of an element differed by 0.01 e in the median, and by about 0.3 e at most, in perchlorates, where our DFT code's match a calculation with all the electrons."}, "notes": ["Sites are numbered by element in the order of the structure's list, and are given only where an element's atoms differ by 0.05 e or more.", "A Bader charge is not an oxidation state: in a salt it's usually smaller, and in an alloy it also counts how the atoms share the space.", "Our own script averages the atoms' charges, and gives any maximum of the density on a bond between two like atoms of a non-metal or metalloid to those atoms.", "Electrons between the atoms, as in an electride, count as an atom's unless the density has a maximum there.", "The values leave out spin–orbit coupling.", "The remaining notes are on the crystal's structure and ground state.", "r²SCAN puts the magnetic metals Cr, Fe and Co too low in energy beside many of their compounds, so one that has been made can seem unstable, most of all where that element is among its competing phases.", "r²SCAN can give a metal moments that are too large, or that the real one lacks, and can choose the wrong order."], "caution": "The crystal's structure or ground state is in some doubt; see the notes after the results.", "structure": {"cell": {"a": 7.783, "c": 3.766}, "sites": [["Zr", "3f", 0.4016, 0, 0], ["Zr", "3g", 0.7559, 0, 0.5], ["Cr", "1a", 0, 0, 0], ["Sb", "2d", "1/3", "2/3", 0.5]], "relaxed_in": "r²SCAN", "starting_structure": "a calculated one from the Alexandria database"}, "values": {"mean_charges_e": {"Zr": 0.92, "Cr": -1.81, "Sb": -1.85}, "charges_of_unlike_sites_e": {"Zr1": 1.0, "Zr2": 0.84}, "mean_basin_volumes_Å3": {"Zr": 18.5, "Cr": 23.5, "Sb": 31.4}}, "ground_state": {"method": "r²SCAN", "program": "our DFT code", "energy_above_hull_meV_per_atom": 28, "magnetic_order": "antiferromagnetic", "kind_of_order_is_decided_in_this_method": false}, "notes_on_the_results": {"notes": ["The remaining notes are on the crystal's structure and ground state.", "The magnetic order is undecided, since the lowest states are too close to rank with confidence."]}, "run_times": {"this_property": ["Our DFT code, r²SCAN single point with Bader charges (18 atoms, 312 k-points, spin-polarised): 2.2 min on 16 vCPUs (AMD EPYC)."]}}